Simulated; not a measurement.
{"formula": "BaBi2B4O10", "space_group": "P2_1/c", "property": "Bader charges", "method": {"name": "r²SCAN, with Bader's analysis of the density", "program": "our DFT code", "known_error": "In our tests on over 100 crystals, our DFT code's and VASP's mean charges of an element differed by 0.01 e in the median, and by about 0.3 e at most, in perchlorates, where our DFT code's match a calculation with all the electrons."}, "notes": ["Sites are numbered by element in the order of the structure's list, and are given only where an element's atoms differ by 0.05 e or more.", "A Bader charge is not an oxidation state: in a salt it's usually smaller, and in an alloy it also counts how the atoms share the space.", "Our own script averages the atoms' charges, and gives any maximum of the density on a bond between two like atoms of a non-metal or metalloid to those atoms.", "The values leave out spin–orbit coupling.", "The remaining notes are on the crystal's structure and ground state.", "With spin–orbit coupling a gap in r²SCAN is usually too narrow, so it needn't be nearer the real one than the gap without."], "caution": "The crystal's structure or ground state is in some doubt; see the notes after the results.", "structure": {"cell": {"a": 10.173, "b": 6.392, "c": 12.491, "beta": 102.99}, "sites": [["Ba", "4e", 0.1276, 0.0936, 0.3765], ["Bi", "4e", 0.273, 0.6493, 0.6283], ["Bi", "4e", 0.4834, 0.178, 0.6169], ["B", "4e", 0.0063, 0.1094, 0.1048], ["B", "4e", 0.1971, 0.1292, 0.659], ["B", "4e", 0.2166, 0.5842, 0.3276], ["B", "4e", 0.3879, 0.2049, 0.8297], ["O", "4e", 0.0556, 0.5818, 0.6374], ["O", "4e", 0.0889, 0.2353, 0.5766], ["O", "4e", 0.1264, 0.6641, 0.3996], ["O", "4e", 0.1323, 0.0083, 0.73], ["O", "4e", 0.2733, 0.5024, 0.0966], ["O", "4e", 0.2874, 0.7272, 0.7982], ["O", "4e", 0.2889, 0.2124, 0.2257], ["O", "4e", 0.313, 0.0653, 0.8885], ["O", "4e", 0.4385, 0.124, 0.4054], ["O", "4e", 0.4959, 0.0965, 0.7901]], "relaxed_in": "r²SCAN", "starting_structure": "a calculated one from the Materials Project"}, "values": {"mean_charges_e": {"Ba": 1.67, "Bi": 1.99, "B": 2.42, "O": -1.53}, "charges_of_unlike_sites_e": {"O1": -1.52, "O2": -1.64, "O3": -1.62, "O4": -1.64, "O5": -1.44, "O6": -1.4, "O7": -1.58, "O8": -1.63, "O9": -1.45, "O10": -1.43}, "mean_basin_volumes_Å3": {"Ba": 22.9, "Bi": 19.1, "B": 1.3, "O": 13.2}}, "ground_state": {"method": "r²SCAN", "program": "our DFT code", "energy_above_hull_meV_per_atom": 0, "magnetic_order": "none"}, "notes_on_the_results": {"notes": ["The remaining notes are on the crystal's structure and ground state.", "The ground state's band edges weren't searched for again with spin–orbit coupling, so its gap with that may be too wide.", "Without spin–orbit coupling, a wide gap in r²SCAN of an oxide of Bi is typically within about 10% of the measured edge of absorption."]}, "run_times": {"this_property": ["Our DFT code, r²SCAN single point with Bader charges (68 atoms, 48 k-points): 60 s on 16 vCPUs (AMD EPYC)."]}}